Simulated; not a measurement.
{"formula": "CoGa3", "space_group": "P4_2/mnm", "property": "relaxed structure and ground state", "method": {"name": "OFR2", "program": "VASP 6.6.1", "in_general": "The crystal is relaxed with density functional theory in VASP, a plane-wave PAW code, using OFR2, a meta-GGA functional that takes the density's Laplacian in place of the orbitals' kinetic energy, with spin. DFT starts from a learned potential's guess (PET-MAD or PET-OMat) where that lies near the starting structure, and from the starting structure too where the guess goes far. A few collinear magnetic orders are tried wherever a moment survives, and the relaxation keeps the starting symmetry unless such an order lowers it. All this is at 0 K, for perfectly ordered crystals, without zero-point energy, spin–orbit coupling, a Hubbard U or long-range dispersion forces. VASP gives the energies, forces and stresses, and our own optimiser moves the atoms and the cell, with the stress corrected for the finite cutoff. In our tests 14 of 17 magnets with up to four atoms gave a result, for 4 to 38 core-hours each, and most larger ones hadn't after three hours on 16 CPUs. Its stress missed its energy's slope by enough to move the volumes of elemental H, Mn and Fe by 4 to 5%, and its forces on Zr were noisy by up to 0.08 eV/Å. Two elements that it doesn't take here converged in it to energies that seem too low by over 0.1 eV per atom, and a compound could do the same.", "caveats": ["In our tests this functional took one or more elements, which it isn't run on, to energies that seem too low by over 0.1 eV per atom. A compound could do the same."]}, "structure": {"cell": {"a": 6.162, "c": 6.377}, "sites": [["Co", "4f", 0.1557, 0.1557, 0], ["Ga", "4c", 0, 0.5, 0], ["Ga", "8j", 0.3484, 0.3484, 0.257]], "relaxed_in": "OFR2", "starting_structure": "a measured one from the Crystallography Open Database", "before_relaxation": {"space_group": "P4_2/mnm", "cell": {"a": 6.23, "c": 6.431}, "sites": [["Co", "4f", 0.1538, 0.1538, 0], ["Ga", "4c", 0, 0.5, 0], ["Ga", "8j", 0.348, 0.348, 0.2546]]}}, "values": {"volume_Å3_per_atom": 15.13, "density_g_per_cm3": 7.36, "formation_energy_eV_per_atom": -0.242, "band_gap_eV": 0.0, "magnetic_order": "none"}, "measured": ["Measured at an unlisted temperature: a = 6.230 Å and c = 6.431 Å (Journal of Solid State Chemistry 164, 100, 2002; COD 1536084). The relaxed volume is 3.0% smaller. In the measured cell, the relaxed fractional coordinates put every atom within 0.02 Å of its measured place."], "notes_on_the_results": {"notes": ["Relaxed CoGa₃: space group P4_2/mnm, 16 atoms in the primitive cell, 15.13 Å³ per atom, 7.36 g/cm³", "Neighbours: Co has 8 Ga (2 at 2.33, 2 at 2.35 and 4 at 2.45 Å) and 1 Co at 2.71 Å. Ga1 has 2 Co at 2.33 Å (180° apart) and 8 Ga (4 at 2.81 and 4 at 2.86 Å). Ga2 has 3 Co (1 at 2.35 and 2 at 2.45 Å) and 5 Ga (1 at 2.64, 2 at 2.81 and 2 at 2.86 Å).", "Formation energy: −0.242 eV per atom, from ferromagnetic hcp Co (space group P6_3/mmc) and α-Ga (space group Cmce).", "Magnetism: no moments. No lower state came from starting with parallel or opposed spins.", "Band gap (OFR2): none, as the valence and conduction bands overlap, by at least 0.63 eV. The density of states at the Fermi level, averaged over about 0.1 eV, is 0.21 per eV per atom."]}, "run_times": {"this_calculation": ["VASP, OFR2 single point, 4 runs (16 atoms, light settings): from 6.2 min (3×3×3 k-mesh, spin-polarised) to 8.2 min (128 k-points) on 4 vCPUs (AMD EPYC), summing to 30 min.", "VASP, OFR2 single point, 9 runs: from 3.6 min (16 atoms, 5×5×5 k-mesh, spin-polarised, light settings) to 27 min (32 atoms, 4×4×4 k-mesh, spin-polarised, light settings) on 16 vCPUs, summing to 2.0 h.", "The learned potential PET-OMat, finite-difference Hessian to precondition DFT's relaxation (16 atoms): 10 s on 4 vCPUs (AMD EPYC).", "VASP, OFR2 relaxation (16 atoms, 5×5×5 k-mesh, 4 steps): 10 min on 16 vCPUs (Intel Xeon).", "VASP, OFR2 single point with band energies (16 atoms, 192 k-points, bands at 286 k-points): 18 min on 16 vCPUs (Intel Xeon).", "Together these used 41 vCPU-hours."]}}